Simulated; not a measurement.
{"material": "amorphous Lu₀.₇Hf₀.₃O₁.₆₅ on 4H-SiC", "family": "amorphous insulators on GaN and silicon carbide", "design": {"channel": "4H-SiC", "host": "Lu", "guest": "Hf", "share": 0.3, "nitrogen": 0}, "what": "one periodic stack of amorphous Lu₀.₇Hf₀.₃O₁.₆₅ and 4H-SiC(0001), with two interfaces", "formula": "Hf10Lu24C120H24O68Si120", "method": "Quenched from the melt with the learned potential PET-MAD, and partly relaxed in r²SCAN with the channel's inner planes held. The barriers use this stack's line-up, HSE06 edges for the channel, and dielectric-dependent PBE0 edges for the vibrating glass. The channel is two mirrored halves, whose backs are capped with hydrogen and face each other across a gap.", "check_against_measurements": {"summary": "Barriers for holes were compared with 18 photoemission values from three groups, mostly of simple oxides on GaN. A change of insulator within one group's values was 0.63 eV off, against 1.03 eV for predicting no change, but among the metal oxides alone it was hardly better than predicting no change. Barriers for electrons failed the same check (1.6 eV off, no better than no change), and oxynitrides, the interface's own dipole and the other properties are unchecked.", "properties": {"barrier for holes": {"bar": "missed, with an error in a change of 0.63 eV, where 0.5 was allowed and predicting no change gives 1.03", "least_change_taken_as_resolved": "0.65 eV"}}, "failed": {"barrier for electrons": "an error in a change of 1.63 eV, against a bar of 0.50 and 1.60 for predicting no change"}}, "known_limit": "Against 12 measured cases on GaN and SiC, ten of this method's conduction edges were within about 0.8 eV, as often high as low. MgO's was about 3 eV too low, and that of an oxide of Al and Ti 1.5 eV too high. So a change in the barrier for electrons between insulators was no better than predicting none.", "caveats": ["By our own rule, a cell is partly crystallised if its cations' strongest Bragg peak is over half a perfect crystal's. Glassy ones have 0.15 to 0.4 of it, and some lie between.", "The hybrid's gaps of these glasses can miss those of real films by about 2 eV either way. Silica's is 9.9 eV against a measured 8.9 (Afanas'ev and Stesmans, 2000), and MgO's barriers on GaN are 2.3 eV for holes and 0.1 for electrons, against a measured 1.2 and 2.8 (Supardan and colleagues, 2019)."], "quench_ps": 13.8, "partly_crystallised": false, "strongest_bragg_peak_of_the_cations": 0.415, "barriers_ev": {"electrons": 0.084, "holes": 2.574}, "r2scan_gap_at_one_k_point_ev": 2.258, "largest_force_left_ev_angstrom": 0.074, "structure_from_learned_potential": {"lattice_angstrom": [[9.228, 5.328, 0.0], [-9.228, 5.328, 0.0], [0.0, 0.0, 44.312]], "sites_fractional": [["Si", 0.0068, 0.5027, 0.6196], ["Si", 0.1666, 0.8334, 0.6186], ["Si", 0.9971, 0.009, 0.6173], ["Si", 0.1752, 0.3374, 0.6191], ["Si", 0.3377, 0.6694, 0.6194], ["Si", 0.3281, 0.1635, 0.619], ["Si", 0.5051, 0.5083, 0.6193], ["Si", 0.6673, 0.8394, 0.6179], ["Si", 0.4982, 0.9993, 0.6192], ["Si", 0.6661, 0.3332, 0.6193], ["Si", 0.8355, 0.6726, 0.6179], ["Si", 0.8334, 0.1697, 0.6192], ["C", 0.1685, 0.6682, 0.6047], ["C", 0.3323, 0.9999, 0.6046], ["C", 0.1683, 0.1698, 0.6034], ["C", 0.3382, 0.5041, 0.6044], ["C", 0.5002, 0.8356, 0.604], ["C", 0.4994, 0.3347, 0.6062], ["C", 0.6696, 0.6716, 0.6039], ["C", 0.8309, 0.0049, 0.6033], ["C", 0.6664, 0.1686, 0.6048], ["C", 0.8357, 0.5016, 0.606], ["C", 0.0017, 0.8388, 0.6046], ["C", 0.0036, 0.3354, 0.6054], ["Si", 0.167, 0.6667, 0.5619], ["Si", 0.3329, 0.9998, 0.5619], ["Si", 0.1672, 0.1674, 0.5614], ["Si", 0.3343, 0.5007, 0.5619], ["Si", 0.4998, 0.8336, 0.5617], ["Si", 0.4996, 0.3334, 0.5624], ["Si", 0.6668, 0.6675, 0.5615], ["Si", 0.8326, 0.0011, 0.5613], ["Si", 0.6666, 0.1668, 0.562], ["Si", 0.8338, 0.4999, 0.5622], ["Si", 0.0004, 0.8344, 0.5617], ["Si", 0.0007, 0.3337, 0.5622], ["C", 0.1667, 0.5, 0.5475], ["C", 0.3333, 0.8333, 0.5475], ["C", 0.1667, 1.0, 0.5475], ["C", 0.3333, 0.3333, 0.5475], ["C", 0.5, 0.6667, 0.5475], ["C", 0.5, 0.1667, 0.5475], ["C", 0.6667, 0.5, 0.5475], ["C", 0.8333, 0.8333, 0.5475], ["C", 0.6667, 1.0, 0.5475], ["C", 0.8333, 0.3333, 0.5475], ["C", 0.0, 0.6667, 0.5475], ["C", 0.0, 0.1667, 0.5475], ["Si", 0.1667, 0.5, 0.5048], ["Si", 0.3333, 0.8333, 0.5048], ["Si", 0.1667, 1.0, 0.5048], ["Si", 0.3333, 0.3333, 0.5048], ["Si", 0.5, 0.6667, 0.5048], ["Si", 0.5, 0.1667, 0.5048], ["Si", 0.6667, 0.5, 0.5048], ["Si", 0.8333, 0.8333, 0.5048], ["Si", 0.6667, 1.0, 0.5048], ["Si", 0.8333, 0.3333, 0.5048], ["Si", 0.0, 0.6667, 0.5048], ["Si", 0.0, 0.1667, 0.5048], ["C", 0.1667, 0.6667, 0.4906], ["C", 0.3333, 0.0, 0.4906], ["C", 0.1667, 0.1667, 0.4906], ["C", 0.3333, 0.5, 0.4906], ["C", 0.5, 0.8333, 0.4906], ["C", 0.5, 0.3333, 0.4906], ["C", 0.6667, 0.6667, 0.4906], ["C", 0.8333, 0.0, 0.4906], ["C", 0.6667, 0.1667, 0.4906], ["C", 0.8333, 0.5, 0.4906], ["C", 0.0, 0.8333, 0.4906], ["C", 0.0, 0.3333, 0.4906], ["Si", 0.1667, 0.6667, 0.448], ["Si", 0.3333, 0.0, 0.448], ["Si", 0.1667, 0.1667, 0.448], ["Si", 0.3333, 0.5, 0.448], ["Si", 0.5, 0.8333, 0.448], ["Si", 0.5, 0.3333, 0.448], ["Si", 0.6667, 0.6667, 0.448], ["Si", 0.8333, 0.0, 0.448], ["Si", 0.6667, 0.1667, 0.448], ["Si", 0.8333, 0.5, 0.448], ["Si", 0.0, 0.8333, 0.448], ["Si", 0.0, 0.3333, 0.448], ["C", 1.0, 0.5, 0.4339], ["C", 0.1667, 0.8333, 0.4339], ["C", 0.0, 0.0, 0.4339], ["C", 0.1667, 0.3333, 0.4339], ["C", 0.3333, 0.6667, 0.4339], ["C", 0.3333, 0.1667, 0.4339], ["C", 0.5, 0.5, 0.4339], ["C", 0.6667, 0.8333, 0.4339], ["C", 0.5, 1.0, 0.4339], ["C", 0.6667, 0.3333, 0.4339], ["C", 0.8333, 0.6667, 0.4339], ["C", 0.8333, 0.1667, 0.4339], ["Si", 1.0, 0.5, 0.3912], ["Si", 0.1667, 0.8333, 0.3912], ["Si", 0.0, 0.0, 0.3912], ["Si", 0.1667, 0.3333, 0.3912], ["Si", 0.3333, 0.6667, 0.3912], ["Si", 0.3333, 0.1667, 0.3912], ["Si", 0.5, 0.5, 0.3912], ["Si", 0.6667, 0.8333, 0.3912], ["Si", 0.5, 1.0, 0.3912], ["Si", 0.6667, 0.3333, 0.3912], ["Si", 0.8333, 0.6667, 0.3912], ["Si", 0.8333, 0.1667, 0.3912], ["C", 0.1667, 0.6667, 0.3769], ["C", 0.3333, 0.0, 0.3769], ["C", 0.1667, 0.1667, 0.3769], ["C", 0.3333, 0.5, 0.3769], ["C", 0.5, 0.8333, 0.3769], ["C", 0.5, 0.3333, 0.3769], ["C", 0.6667, 0.6667, 0.3769], ["C", 0.8333, 0.0, 0.3769], ["C", 0.6667, 0.1667, 0.3769], ["C", 0.8333, 0.5, 0.3769], ["C", 0.0, 0.8333, 0.3769], ["C", 0.0, 0.3333, 0.3769], ["H", 0.1667, 0.6667, 0.3528], ["H", 0.3333, 0.0, 0.3528], ["H", 0.1667, 0.1667, 0.3528], ["H", 0.3333, 0.5, 0.3528], ["H", 0.5, 0.8333, 0.3528], ["H", 0.5, 0.3333, 0.3528], ["H", 0.6667, 0.6667, 0.3528], ["H", 0.8333, 0.0, 0.3528], ["H", 0.6667, 0.1667, 0.3528], ["H", 0.8333, 0.5, 0.3528], ["H", 0.0, 0.8333, 0.3528], ["H", 0.0, 0.3333, 0.3528], ["Si", 0.9992, 0.4979, 0.0005], ["Si", 0.1654, 0.8301, 0.9984], ["Si", 1.0, 0.0008, 0.0009], ["Si", 0.1698, 0.3395, 0.0003], ["Si", 0.3345, 0.6708, 0.0011], ["Si", 0.3281, 0.1666, 0.0006], ["Si", 0.4991, 0.4997, 0.9997], ["Si", 0.6699, 0.8321, 0.0009], ["Si", 0.4986, 0.0002, 0.0014], ["Si", 0.6616, 0.3316, 0.0], ["Si", 0.8327, 0.6638, 0.0005], ["Si", 0.8324, 0.1665, 0.0001], ["C", 0.1657, 0.6662, 0.0147], ["C", 0.3303, 0.9988, 0.014], ["C", 0.1639, 0.1687, 0.0145], ["C", 0.3357, 0.503, 0.0145], ["C", 0.5037, 0.8356, 0.0146], ["C", 0.4971, 0.3332, 0.0144], ["C", 0.6666, 0.6644, 0.0143], ["C", 0.8335, 0.0004, 0.0147], ["C", 0.6665, 0.168, 0.0141], ["C", 0.8305, 0.4976, 0.0141], ["C", 0.999, 0.8324, 0.0135], ["C", 0.9996, 0.3318, 0.0143], ["Si", 0.1665, 0.6668, 0.0568], ["Si", 0.3324, 0.9994, 0.0566], ["Si", 0.166, 0.1671, 0.057], ["Si", 0.3337, 0.5003, 0.0569], ["Si", 0.5007, 0.8338, 0.057], ["Si", 0.4996, 0.3335, 0.0568], ["Si", 0.6665, 0.666, 0.0569], ["Si", 0.8335, 0.0003, 0.0571], ["Si", 0.6669, 0.1673, 0.0569], ["Si", 0.8327, 0.4996, 0.0568], ["Si", 1.0, 0.833, 0.0566], ["Si", 0.0001, 0.333, 0.0568], ["C", 0.1667, 0.5, 0.0709], ["C", 0.3333, 0.8333, 0.0709], ["C", 0.1667, 1.0, 0.0709], ["C", 0.3333, 0.3333, 0.0709], ["C", 0.5, 0.6667, 0.0709], ["C", 0.5, 0.1667, 0.0709], ["C", 0.6667, 0.5, 0.0709], ["C", 0.8333, 0.8333, 0.0709], ["C", 0.6667, 1.0, 0.0709], ["C", 0.8333, 0.3333, 0.0709], ["C", 0.0, 0.6667, 0.0709], ["C", 0.0, 0.1667, 0.0709], ["Si", 0.1667, 0.5, 0.1136], ["Si", 0.3333, 0.8333, 0.1136], ["Si", 0.1667, 1.0, 0.1136], ["Si", 0.3333, 0.3333, 0.1136], ["Si", 0.5, 0.6667, 0.1136], ["Si", 0.5, 0.1667, 0.1136], ["Si", 0.6667, 0.5, 0.1136], ["Si", 0.8333, 0.8333, 0.1136], ["Si", 0.6667, 1.0, 0.1136], ["Si", 0.8333, 0.3333, 0.1136], ["Si", 0.0, 0.6667, 0.1136], ["Si", 0.0, 0.1667, 0.1136], ["C", 0.1667, 0.6667, 0.1279], ["C", 0.3333, 0.0, 0.1279], ["C", 0.1667, 0.1667, 0.1279], ["C", 0.3333, 0.5, 0.1279], ["C", 0.5, 0.8333, 0.1279], ["C", 0.5, 0.3333, 0.1279], ["C", 0.6667, 0.6667, 0.1279], ["C", 0.8333, 0.0, 0.1279], ["C", 0.6667, 0.1667, 0.1279], ["C", 0.8333, 0.5, 0.1279], ["C", 0.0, 0.8333, 0.1279], ["C", 0.0, 0.3333, 0.1279], ["Si", 0.1667, 0.6667, 0.1705], ["Si", 0.3333, 0.0, 0.1705], ["Si", 0.1667, 0.1667, 0.1705], ["Si", 0.3333, 0.5, 0.1705], ["Si", 0.5, 0.8333, 0.1705], ["Si", 0.5, 0.3333, 0.1705], ["Si", 0.6667, 0.6667, 0.1705], ["Si", 0.8333, 0.0, 0.1705], ["Si", 0.6667, 0.1667, 0.1705], ["Si", 0.8333, 0.5, 0.1705], ["Si", 0.0, 0.8333, 0.1705], ["Si", 0.0, 0.3333, 0.1705], ["C", 1.0, 0.5, 0.1845], ["C", 0.1667, 0.8333, 0.1845], ["C", 0.0, 0.0, 0.1845], ["C", 0.1667, 0.3333, 0.1845], ["C", 0.3333, 0.6667, 0.1845], ["C", 0.3333, 0.1667, 0.1845], ["C", 0.5, 0.5, 0.1845], ["C", 0.6667, 0.8333, 0.1845], ["C", 0.5, 1.0, 0.1845], ["C", 0.6667, 0.3333, 0.1845], ["C", 0.8333, 0.6667, 0.1845], ["C", 0.8333, 0.1667, 0.1845], ["Si", 1.0, 0.5, 0.2273], ["Si", 0.1667, 0.8333, 0.2273], ["Si", 0.0, 0.0, 0.2273], ["Si", 0.1667, 0.3333, 0.2273], ["Si", 0.3333, 0.6667, 0.2273], ["Si", 0.3333, 0.1667, 0.2273], ["Si", 0.5, 0.5, 0.2273], ["Si", 0.6667, 0.8333, 0.2273], ["Si", 0.5, 1.0, 0.2273], ["Si", 0.6667, 0.3333, 0.2273], ["Si", 0.8333, 0.6667, 0.2273], ["Si", 0.8333, 0.1667, 0.2273], ["C", 0.1667, 0.6667, 0.2415], ["C", 0.3333, 0.0, 0.2415], ["C", 0.1667, 0.1667, 0.2415], ["C", 0.3333, 0.5, 0.2415], ["C", 0.5, 0.8333, 0.2415], ["C", 0.5, 0.3333, 0.2415], ["C", 0.6667, 0.6667, 0.2415], ["C", 0.8333, 0.0, 0.2415], ["C", 0.6667, 0.1667, 0.2415], ["C", 0.8333, 0.5, 0.2415], ["C", 0.0, 0.8333, 0.2415], ["C", 0.0, 0.3333, 0.2415], ["H", 0.1667, 0.6667, 0.2657], ["H", 0.3333, 0.0, 0.2657], ["H", 0.1667, 0.1667, 0.2657], ["H", 0.3333, 0.5, 0.2657], ["H", 0.5, 0.8333, 0.2657], ["H", 0.5, 0.3333, 0.2657], ["H", 0.6667, 0.6667, 0.2657], ["H", 0.8333, 0.0, 0.2657], ["H", 0.6667, 0.1667, 0.2657], ["H", 0.8333, 0.5, 0.2657], ["H", 0.0, 0.8333, 0.2657], ["H", 0.0, 0.3333, 0.2657], ["O", 0.415, 0.3081, 0.8399], ["Lu", 0.848, 0.5178, 0.6839], ["Lu", 0.0427, 0.638, 0.9314], ["O", 0.505, 0.3276, 0.9069], ["Hf", 0.6894, 0.7123, 0.6832], ["Hf", 0.1559, 0.4352, 0.8747], ["O", 0.8272, 0.6569, 0.9622], ["Hf", 0.9784, 0.8346, 0.7434], ["O", 0.1544, 0.8161, 0.9621], ["O", 0.5583, 0.8738, 0.847], ["O", 0.9889, 0.0273, 0.6532], ["Lu", 0.3624, 0.0306, 0.7432], ["O", 0.3447, 0.683, 0.9648], ["O", 0.6786, 0.6687, 0.9115], ["O", 0.9901, 0.5675, 0.7929], ["O", 0.8316, 0.1787, 0.6567], ["O", 0.556, 0.1299, 0.8475], ["O", 0.8022, 0.1574, 0.8032], ["O", 0.1678, 0.9998, 0.7248], ["O", 0.664, 0.3296, 0.6577], ["Lu", 0.9947, 0.4966, 0.7452], ["O", 0.1807, 0.3546, 0.963], ["O", 0.1614, 0.9042, 0.7796], ["Lu", 0.7403, 0.3052, 0.8776], ["O", 0.3956, 0.5496, 0.7677], ["O", 0.1884, 0.3409, 0.6555], ["O", 0.3396, 0.6721, 0.6556], ["O", 0.6025, 0.1066, 0.9048], ["O", 0.8354, 0.6761, 0.6552], ["Hf", 0.853, 0.8328, 0.9334], ["O", 0.4809, 0.1127, 0.7867], ["O", 0.0409, 0.2056, 0.723], ["Hf", 0.5527, 0.2724, 0.8152], ["O", 0.1562, 0.2676, 0.8985], ["O", 0.5034, 0.5042, 0.962], ["O", 0.1598, 0.8277, 0.6563], ["O", 0.1776, 0.5141, 0.7208], ["O", 0.3053, 0.0548, 0.895], ["Lu", 0.1192, 0.054, 0.8023], ["Lu", 0.4634, 0.3283, 0.6846], ["Lu", 0.956, 0.37, 0.815], ["O", 0.4844, 0.8086, 0.9045], ["O", 0.0127, 0.6719, 0.718], ["Lu", 0.2212, 0.7049, 0.6872], ["O", 0.0172, 0.5059, 0.6578], ["O", 0.6703, 0.842, 0.6546], ["O", 0.8297, 0.1565, 0.9628], ["O", 0.7558, 0.406, 0.8328], ["O", 0.5024, 0.0059, 0.9645], ["O", 0.5805, 0.7033, 0.7199], ["Lu", 0.1103, 0.9742, 0.6793], ["O", 0.8066, 0.6691, 0.765], ["O", 0.3803, 0.4974, 0.8825], ["Lu", 0.1796, 0.7562, 0.8083], ["O", 0.5758, 0.4363, 0.7902], ["O", 0.3535, 0.8509, 0.7213], ["Lu", 0.6417, 0.9693, 0.9353], ["O", 0.9981, 0.8105, 0.9071], ["Lu", 0.0223, 0.3111, 0.6836], ["Lu", 0.8687, 0.1128, 0.7588], ["O", 0.031, 0.3468, 0.7713], ["Hf", 0.1136, 0.8984, 0.8697], ["Lu", 0.5745, 0.7052, 0.8721], ["Hf", 0.4629, 0.9452, 0.8736], ["Lu", 0.4545, 0.7627, 0.7471], ["O", 0.6698, 0.5173, 0.7044], ["Lu", 0.5808, 0.9877, 0.8031], ["O", 0.5082, 0.1849, 0.7126], ["O", 0.1497, 0.0857, 0.8526], ["Hf", 0.6604, 0.4859, 0.9326], ["O", 0.3769, 0.36, 0.7247], ["O", 0.8517, 0.3429, 0.712], ["O", 0.9957, 0.7938, 0.8338], ["O", 0.6884, 0.8314, 0.9639], ["O", 0.3168, 0.1676, 0.9644], ["O", 0.1967, 0.4825, 0.8313], ["O", 0.6169, 0.6325, 0.8321], ["Lu", 0.3974, 0.476, 0.8116], ["O", 0.4967, 0.0002, 0.6556], ["Lu", 0.3479, 0.5456, 0.9343], ["Lu", 0.6449, 0.1463, 0.6849], ["O", 0.9428, 0.3306, 0.8661], ["Lu", 0.5811, 0.5317, 0.746], ["Lu", 0.4432, 0.13, 0.9356], ["Lu", 0.0119, 0.1816, 0.937], ["O", 0.5248, 0.5243, 0.6563], ["O", 0.6407, 0.3282, 0.9627], ["O", 0.6408, 0.964, 0.7581], ["O", 0.9952, 0.001, 0.9631], ["O", 0.1716, 0.5611, 0.9083], ["O", 0.9911, 0.4892, 0.9645], ["Hf", 0.3225, 0.2483, 0.8796], ["O", 0.8398, 0.9911, 0.9134], ["O", 0.2543, 0.8332, 0.8567], ["O", 0.8189, 0.4823, 0.9094], ["O", 0.3111, 0.1508, 0.6563], ["Hf", 0.2147, 0.3603, 0.7465], ["O", 0.3752, 0.7985, 0.79], ["Lu", 0.7947, 0.6172, 0.8111], ["O", 0.9468, 0.9752, 0.7727], ["O", 0.8841, 0.8434, 0.7058], ["O", 0.2375, 0.267, 0.7865]]}, "structure_after_r2scan": {"lattice_angstrom": [[9.228, 5.328, 0.0], [-9.228, 5.328, 0.0], [0.0, 0.0, 44.312]], "sites_fractional": [["Si", 0.0064, 0.5012, 0.6192], ["Si", 0.1666, 0.8323, 0.6182], ["Si", 0.9966, 0.0067, 0.617], ["Si", 0.1741, 0.3355, 0.6186], ["Si", 0.3372, 0.668, 0.6188], ["Si", 0.3278, 0.1625, 0.6184], ["Si", 0.5043, 0.5064, 0.6189], ["Si", 0.6669, 0.8372, 0.6176], ["Si", 0.4983, 0.9981, 0.6186], ["Si", 0.6655, 0.3313, 0.619], ["Si", 0.835, 0.6706, 0.6177], ["Si", 0.8333, 0.168, 0.6188], ["C", 0.1682, 0.6672, 0.6045], ["C", 0.3323, 0.9991, 0.6043], ["C", 0.1675, 0.1681, 0.6032], ["C", 0.3375, 0.5026, 0.6042], ["C", 0.5002, 0.8343, 0.6038], ["C", 0.4991, 0.3335, 0.606], ["C", 0.6692, 0.67, 0.6038], ["C", 0.8306, 0.003, 0.6032], ["C", 0.6664, 0.1674, 0.6046], ["C", 0.8353, 0.5002, 0.6059], ["C", 0.0013, 0.837, 0.6045], ["C", 0.003, 0.3341, 0.6051], ["Si", 0.1669, 0.6666, 0.5618], ["Si", 0.3329, 0.9995, 0.5618], ["Si", 0.167, 0.167, 0.5614], ["Si", 0.3343, 0.5005, 0.5618], ["Si", 0.4999, 0.8334, 0.5617], ["Si", 0.4994, 0.3331, 0.5623], ["Si", 0.6668, 0.6673, 0.5615], ["Si", 0.8325, 0.0007, 0.5613], ["Si", 0.6666, 0.1666, 0.5619], ["Si", 0.8337, 0.4996, 0.5622], ["Si", 0.0004, 0.8342, 0.5617], ["Si", 0.0006, 0.3334, 0.5621], ["C", 0.1667, 0.5, 0.5475], ["C", 0.3333, 0.8333, 0.5475], ["C", 0.1667, 1.0, 0.5475], ["C", 0.3333, 0.3333, 0.5475], ["C", 0.5, 0.6667, 0.5475], ["C", 0.5, 0.1667, 0.5475], ["C", 0.6667, 0.5, 0.5475], ["C", 0.8333, 0.8333, 0.5475], ["C", 0.6667, 1.0, 0.5475], ["C", 0.8333, 0.3333, 0.5475], ["C", 0.0, 0.6667, 0.5475], ["C", 0.0, 0.1667, 0.5475], ["Si", 0.1667, 0.5, 0.5048], ["Si", 0.3333, 0.8333, 0.5048], ["Si", 0.1667, 1.0, 0.5048], ["Si", 0.3333, 0.3333, 0.5048], ["Si", 0.5, 0.6667, 0.5048], ["Si", 0.5, 0.1667, 0.5048], ["Si", 0.6667, 0.5, 0.5048], ["Si", 0.8333, 0.8333, 0.5048], ["Si", 0.6667, 1.0, 0.5048], ["Si", 0.8333, 0.3333, 0.5048], ["Si", 0.0, 0.6667, 0.5048], ["Si", 0.0, 0.1667, 0.5048], ["C", 0.1667, 0.6667, 0.4906], ["C", 0.3333, 0.0, 0.4906], ["C", 0.1667, 0.1667, 0.4906], ["C", 0.3333, 0.5, 0.4906], ["C", 0.5, 0.8333, 0.4906], ["C", 0.5, 0.3333, 0.4906], ["C", 0.6667, 0.6667, 0.4906], ["C", 0.8333, 0.0, 0.4906], ["C", 0.6667, 0.1667, 0.4906], ["C", 0.8333, 0.5, 0.4906], ["C", 0.0, 0.8333, 0.4906], ["C", 0.0, 0.3333, 0.4906], ["Si", 0.1667, 0.6667, 0.448], ["Si", 0.3333, 0.0, 0.448], ["Si", 0.1667, 0.1667, 0.448], ["Si", 0.3333, 0.5, 0.448], ["Si", 0.5, 0.8333, 0.448], ["Si", 0.5, 0.3333, 0.448], ["Si", 0.6667, 0.6667, 0.448], ["Si", 0.8333, 0.0, 0.448], ["Si", 0.6667, 0.1667, 0.448], ["Si", 0.8333, 0.5, 0.448], ["Si", 0.0, 0.8333, 0.448], ["Si", 0.0, 0.3333, 0.448], ["C", 1.0, 0.5, 0.4339], ["C", 0.1667, 0.8333, 0.4339], ["C", 0.0, 0.0, 0.4339], ["C", 0.1667, 0.3333, 0.4339], ["C", 0.3333, 0.6667, 0.4339], ["C", 0.3333, 0.1667, 0.4339], ["C", 0.5, 0.5, 0.4339], ["C", 0.6667, 0.8333, 0.4339], ["C", 0.5, 1.0, 0.4339], ["C", 0.6667, 0.3333, 0.4339], ["C", 0.8333, 0.6667, 0.4339], ["C", 0.8333, 0.1667, 0.4339], ["Si", 1.0, 0.5, 0.3912], ["Si", 0.1667, 0.8333, 0.3912], ["Si", 0.0, 0.0, 0.3912], ["Si", 0.1667, 0.3333, 0.3912], ["Si", 0.3333, 0.6667, 0.3912], ["Si", 0.3333, 0.1667, 0.3912], ["Si", 0.5, 0.5, 0.3912], ["Si", 0.6667, 0.8333, 0.3912], ["Si", 0.5, 1.0, 0.3912], ["Si", 0.6667, 0.3333, 0.3912], ["Si", 0.8333, 0.6667, 0.3912], ["Si", 0.8333, 0.1667, 0.3912], ["C", 0.1667, 0.6667, 0.3769], ["C", 0.3333, 0.0, 0.3769], ["C", 0.1667, 0.1667, 0.3769], ["C", 0.3333, 0.5, 0.3769], ["C", 0.5, 0.8333, 0.3769], ["C", 0.5, 0.3333, 0.3769], ["C", 0.6667, 0.6667, 0.3769], ["C", 0.8333, 0.0, 0.3769], ["C", 0.6667, 0.1667, 0.3769], ["C", 0.8333, 0.5, 0.3769], ["C", 0.0, 0.8333, 0.3769], ["C", 0.0, 0.3333, 0.3769], ["H", 0.1667, 0.6667, 0.3528], ["H", 0.3333, 0.0, 0.3528], ["H", 0.1667, 0.1667, 0.3528], ["H", 0.3333, 0.5, 0.3528], ["H", 0.5, 0.8333, 0.3528], ["H", 0.5, 0.3333, 0.3528], ["H", 0.6667, 0.6667, 0.3528], ["H", 0.8333, 0.0, 0.3528], ["H", 0.6667, 0.1667, 0.3528], ["H", 0.8333, 0.5, 0.3528], ["H", 0.0, 0.8333, 0.3528], ["H", 0.0, 0.3333, 0.3528], ["Si", 0.9981, 0.4954, 0.0003], ["Si", 0.1649, 0.8285, 0.9981], ["Si", 0.9994, 0.9982, 0.0009], ["Si", 0.1688, 0.337, 0.0004], ["Si", 0.3335, 0.6687, 0.0006], ["Si", 0.3276, 0.1648, 0.0001], ["Si", 0.4987, 0.4975, 0.9996], ["Si", 0.6692, 0.8296, 0.0008], ["Si", 0.4976, 0.9979, 0.0011], ["Si", 0.6608, 0.329, 1.0], ["Si", 0.8323, 0.6619, 0.0005], ["Si", 0.831, 0.1642, 0.9999], ["C", 0.165, 0.6643, 0.0143], ["C", 0.33, 0.9974, 0.0137], ["C", 0.1637, 0.1667, 0.0142], ["C", 0.335, 0.5012, 0.0142], ["C", 0.5026, 0.8334, 0.0142], ["C", 0.4966, 0.3312, 0.0142], ["C", 0.6662, 0.6625, 0.0141], ["C", 0.8329, 0.9985, 0.0145], ["C", 0.6656, 0.1657, 0.0139], ["C", 0.8301, 0.4956, 0.0138], ["C", 0.9987, 0.8306, 0.0134], ["C", 0.9987, 0.3299, 0.0141], ["Si", 0.1664, 0.6664, 0.0566], ["Si", 0.3323, 0.9991, 0.0565], ["Si", 0.1659, 0.1667, 0.0569], ["Si", 0.3336, 0.5, 0.0568], ["Si", 0.5006, 0.8334, 0.0569], ["Si", 0.4994, 0.3331, 0.0567], ["Si", 0.6664, 0.6656, 0.0569], ["Si", 0.8333, 0.9999, 0.0569], ["Si", 0.6667, 0.1668, 0.0568], ["Si", 0.8325, 0.4991, 0.0567], ["Si", 0.9999, 0.8326, 0.0565], ["Si", 0.9998, 0.3325, 0.0568], ["C", 0.1667, 0.5, 0.0709], ["C", 0.3333, 0.8333, 0.0709], ["C", 0.1667, 1.0, 0.0709], ["C", 0.3333, 0.3333, 0.0709], ["C", 0.5, 0.6667, 0.0709], ["C", 0.5, 0.1667, 0.0709], ["C", 0.6667, 0.5, 0.0709], ["C", 0.8333, 0.8333, 0.0709], ["C", 0.6667, 1.0, 0.0709], ["C", 0.8333, 0.3333, 0.0709], ["C", 0.0, 0.6667, 0.0709], ["C", 0.0, 0.1667, 0.0709], ["Si", 0.1667, 0.5, 0.1136], ["Si", 0.3333, 0.8333, 0.1136], ["Si", 0.1667, 1.0, 0.1136], ["Si", 0.3333, 0.3333, 0.1136], ["Si", 0.5, 0.6667, 0.1136], ["Si", 0.5, 0.1667, 0.1136], ["Si", 0.6667, 0.5, 0.1136], ["Si", 0.8333, 0.8333, 0.1136], ["Si", 0.6667, 1.0, 0.1136], ["Si", 0.8333, 0.3333, 0.1136], ["Si", 0.0, 0.6667, 0.1136], ["Si", 0.0, 0.1667, 0.1136], ["C", 0.1667, 0.6667, 0.1279], ["C", 0.3333, 0.0, 0.1279], ["C", 0.1667, 0.1667, 0.1279], ["C", 0.3333, 0.5, 0.1279], ["C", 0.5, 0.8333, 0.1279], ["C", 0.5, 0.3333, 0.1279], ["C", 0.6667, 0.6667, 0.1279], ["C", 0.8333, 0.0, 0.1279], ["C", 0.6667, 0.1667, 0.1279], ["C", 0.8333, 0.5, 0.1279], ["C", 0.0, 0.8333, 0.1279], ["C", 0.0, 0.3333, 0.1279], ["Si", 0.1667, 0.6667, 0.1705], ["Si", 0.3333, 0.0, 0.1705], ["Si", 0.1667, 0.1667, 0.1705], ["Si", 0.3333, 0.5, 0.1705], ["Si", 0.5, 0.8333, 0.1705], ["Si", 0.5, 0.3333, 0.1705], ["Si", 0.6667, 0.6667, 0.1705], ["Si", 0.8333, 0.0, 0.1705], ["Si", 0.6667, 0.1667, 0.1705], ["Si", 0.8333, 0.5, 0.1705], ["Si", 0.0, 0.8333, 0.1705], ["Si", 0.0, 0.3333, 0.1705], ["C", 1.0, 0.5, 0.1845], ["C", 0.1667, 0.8333, 0.1845], ["C", 0.0, 0.0, 0.1845], ["C", 0.1667, 0.3333, 0.1845], ["C", 0.3333, 0.6667, 0.1845], ["C", 0.3333, 0.1667, 0.1845], ["C", 0.5, 0.5, 0.1845], ["C", 0.6667, 0.8333, 0.1845], ["C", 0.5, 1.0, 0.1845], ["C", 0.6667, 0.3333, 0.1845], ["C", 0.8333, 0.6667, 0.1845], ["C", 0.8333, 0.1667, 0.1845], ["Si", 1.0, 0.5, 0.2273], ["Si", 0.1667, 0.8333, 0.2273], ["Si", 0.0, 0.0, 0.2273], ["Si", 0.1667, 0.3333, 0.2273], ["Si", 0.3333, 0.6667, 0.2273], ["Si", 0.3333, 0.1667, 0.2273], ["Si", 0.5, 0.5, 0.2273], ["Si", 0.6667, 0.8333, 0.2273], ["Si", 0.5, 1.0, 0.2273], ["Si", 0.6667, 0.3333, 0.2273], ["Si", 0.8333, 0.6667, 0.2273], ["Si", 0.8333, 0.1667, 0.2273], ["C", 0.1667, 0.6667, 0.2415], ["C", 0.3333, 0.0, 0.2415], ["C", 0.1667, 0.1667, 0.2415], ["C", 0.3333, 0.5, 0.2415], ["C", 0.5, 0.8333, 0.2415], ["C", 0.5, 0.3333, 0.2415], ["C", 0.6667, 0.6667, 0.2415], ["C", 0.8333, 0.0, 0.2415], ["C", 0.6667, 0.1667, 0.2415], ["C", 0.8333, 0.5, 0.2415], ["C", 0.0, 0.8333, 0.2415], ["C", 0.0, 0.3333, 0.2415], ["H", 0.1667, 0.6667, 0.2657], ["H", 0.3333, 0.0, 0.2657], ["H", 0.1667, 0.1667, 0.2657], ["H", 0.3333, 0.5, 0.2657], ["H", 0.5, 0.8333, 0.2657], ["H", 0.5, 0.3333, 0.2657], ["H", 0.6667, 0.6667, 0.2657], ["H", 0.8333, 0.0, 0.2657], ["H", 0.6667, 0.1667, 0.2657], ["H", 0.8333, 0.5, 0.2657], ["H", 0.0, 0.8333, 0.2657], ["H", 0.0, 0.3333, 0.2657], ["O", 0.4106, 0.2987, 0.8397], ["Lu", 0.8473, 0.5131, 0.6837], ["Lu", 0.043, 0.636, 0.9318], ["O", 0.5096, 0.3256, 0.906], ["Hf", 0.6886, 0.708, 0.6827], ["Hf", 0.1536, 0.4291, 0.8752], ["O", 0.8274, 0.654, 0.962], ["Hf", 0.9782, 0.8294, 0.7424], ["O", 0.1557, 0.8156, 0.9617], ["O", 0.5544, 0.866, 0.8463], ["O", 0.9882, 0.0223, 0.653], ["Lu", 0.3652, 0.0249, 0.7434], ["O", 0.3429, 0.6778, 0.9641], ["O", 0.6803, 0.664, 0.911], ["O", 0.9912, 0.5627, 0.7929], ["O", 0.8319, 0.1774, 0.6562], ["O", 0.558, 0.1231, 0.8464], ["O", 0.811, 0.1474, 0.8032], ["O", 0.1696, 0.992, 0.7247], ["O", 0.6635, 0.3261, 0.6575], ["Lu", 0.9941, 0.4913, 0.745], ["O", 0.1784, 0.3501, 0.9629], ["O", 0.1708, 0.9063, 0.7802], ["Lu", 0.7392, 0.3029, 0.8779], ["O", 0.395, 0.5457, 0.7679], ["O", 0.1863, 0.3375, 0.655], ["O", 0.3385, 0.6693, 0.6551], ["O", 0.6056, 0.1036, 0.9043], ["O", 0.8343, 0.6718, 0.6551], ["Hf", 0.8529, 0.8288, 0.9334], ["O", 0.4952, 0.1177, 0.7854], ["O", 0.0442, 0.2002, 0.7224], ["Hf", 0.5526, 0.2692, 0.8154], ["O", 0.156, 0.2642, 0.8992], ["O", 0.5028, 0.5005, 0.9617], ["O", 0.1596, 0.8261, 0.6559], ["O", 0.1765, 0.5091, 0.7201], ["O", 0.3085, 0.0507, 0.8944], ["Lu", 0.1165, 0.0469, 0.8028], ["Lu", 0.4647, 0.3257, 0.6841], ["Lu", 0.9566, 0.3635, 0.8152], ["O", 0.4858, 0.8055, 0.9039], ["O", 0.0132, 0.6673, 0.7175], ["Lu", 0.2206, 0.7015, 0.6866], ["O", 0.0171, 0.5032, 0.6574], ["O", 0.6699, 0.8378, 0.6544], ["O", 0.8274, 0.1525, 0.9625], ["O", 0.7572, 0.4009, 0.8321], ["O", 0.5011, 0.0016, 0.964], ["O", 0.5811, 0.7001, 0.7198], ["Lu", 0.115, 0.9761, 0.6788], ["O", 0.8088, 0.6624, 0.7647], ["O", 0.3789, 0.4905, 0.8811], ["Lu", 0.1808, 0.7526, 0.8085], ["O", 0.5753, 0.4313, 0.7898], ["O", 0.3585, 0.8486, 0.7202], ["Lu", 0.641, 0.9646, 0.9354], ["O", 0.9974, 0.8065, 0.9067], ["Lu", 0.0225, 0.308, 0.6834], ["Lu", 0.8713, 0.1074, 0.7585], ["O", 0.0315, 0.3418, 0.7709], ["Hf", 0.1148, 0.8951, 0.8699], ["Lu", 0.5735, 0.6993, 0.8723], ["Hf", 0.4635, 0.9405, 0.8736], ["Lu", 0.4553, 0.7596, 0.747], ["O", 0.669, 0.5127, 0.7043], ["Lu", 0.5849, 0.987, 0.8033], ["O", 0.5048, 0.1788, 0.7118], ["O", 0.1489, 0.082, 0.853], ["Hf", 0.6617, 0.4827, 0.9329], ["O", 0.3768, 0.3579, 0.7241], ["O", 0.8511, 0.338, 0.7118], ["O", 0.9979, 0.7935, 0.8331], ["O", 0.687, 0.827, 0.9636], ["O", 0.3172, 0.1659, 0.9638], ["O", 0.1936, 0.4717, 0.8314], ["O", 0.6162, 0.6277, 0.8317], ["Lu", 0.3943, 0.4689, 0.8119], ["O", 0.4977, 0.9991, 0.655], ["Lu", 0.3421, 0.5345, 0.9351], ["Lu", 0.6444, 0.1405, 0.6849], ["O", 0.9409, 0.3257, 0.8663], ["Lu", 0.581, 0.5282, 0.7459], ["Lu", 0.4456, 0.1291, 0.9358], ["Lu", 0.0089, 0.1754, 0.9376], ["O", 0.5251, 0.5211, 0.656], ["O", 0.6401, 0.3238, 0.9624], ["O", 0.6431, 0.9619, 0.7573], ["O", 0.9951, 0.9971, 0.9629], ["O", 0.1705, 0.559, 0.9077], ["O", 0.9905, 0.4852, 0.9641], ["Hf", 0.3223, 0.2446, 0.88], ["O", 0.8393, 0.9863, 0.9129], ["O", 0.2555, 0.8306, 0.856], ["O", 0.8204, 0.4806, 0.9093], ["O", 0.3116, 0.1501, 0.6558], ["Hf", 0.2152, 0.3562, 0.7464], ["O", 0.3773, 0.8006, 0.7892], ["Lu", 0.7961, 0.6132, 0.811], ["O", 0.9475, 0.9687, 0.7718], ["O", 0.8842, 0.8408, 0.7056], ["O", 0.2375, 0.2599, 0.786]]}, "definitions": "The barrier for holes is the channel's valence edge less the insulator's, and that for electrons is the insulator's conduction edge less the channel's. By our own rule, the glass's valence edge passes over one filled level for every 20 anions, which in oxides usually puts it 0.2 to 0.7 eV under the highest, and with nitrogen can put it further. Its conduction edge passes over up to as many empty levels that are spread over fewer than ten atoms.", "run_times": ["r²SCAN and HSE06 on the channel's crystal (8 atoms): 8 s on 16 vCPUs (Intel Xeon).", "melt, quench and vibrations of the glass with PET-MAD, 6 runs (98 atoms): 1,496 to 2,487 s each on 4 vCPUs (AMD EPYC, Intel Xeon).", "r²SCAN relaxation of the glass in the DFT code, 6 runs (98 atoms): 164 to 827 s each on 16 vCPUs (AMD EPYC, Intel Xeon).", "levels of the glass in the DFT code, once with HSE06 and twice with dielectric-dependent PBE0, 6 runs (98 atoms): 479 to 1,295 s each on 16 vCPUs (AMD EPYC, Intel Xeon).", "melt and quench of the insulator on the channel with PET-MAD, 10 runs (270 atoms): 1,225 to 4,466 s each on 16 vCPUs (AMD EPYC, Intel Xeon).", "r²SCAN relaxation of the stack in the DFT code, 10 runs (366 atoms): 213 to 1,420 s each on 16 vCPUs (AMD EPYC, Intel Xeon)."]}